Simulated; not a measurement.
{"formula": "Li2BeSiO4", "space_group": "C222_1", "property": "Pockels effect", "method": {"name": "r²SCAN perturbation theory for χ⁽²⁾, the Raman tensors, the Born charges and the vibrations at Γ, in a clamped cell at 0 K and at low optical frequency", "program": "The DFT code, with our own scripts for combining those by Veithen, Gonze and Ghosez's formula", "known_error": "In our tests on ten bulk crystals with gaps over 1.5 eV in r²SCAN, a main entry was typically 16% from the measured one and 0.6 to 1.3 times it, but three or four times off against films of AlN and GaN, and other entries were rougher."}, "notes": ["r is in Voigt's notation, with x, y and z along a, b and c. Symmetry gives the entries that aren't listed, and all change sign in the inverted crystal.", "Each largest value is over all polarisations of the light and directions of the field. The field's sense, which isn't given, is the one that makes r positive, and its parts' signs follow that.", "A field E changes the refractive index n by −n³rE/2.", "A direction in square brackets is a lattice vector's.", "The remaining notes are on the crystal's structure and ground state.", "A real form can lie above another if it is made at high pressure or temperature. DFT can also misrank two forms, as r²SCAN puts rutile above anatase, and hcp Co above bcc.", "The gap in r²SCAN is typically 20 to 30% too narrow, by our tests."], "values": {"largest_r_pm_per_V": 0.14, "largest_n3r_pm_per_V": 0.59, "largest_n3r_over_the_permittivity_along_the_field_pm_per_V": 0.11, "of_the_largest_r": {"light_polarised": "at θ = 67° from z and φ = 40° from x", "field": "at θ = 34° from z and φ = 76° from x", "electrons_part_pm_per_V": 0.06, "ions_part_pm_per_V": 0.08, "clamped_permittivity_along_the_field": 5.63, "vibrations_that_give_most": [{"frequency_cm-1": 885, "part_pm_per_V": -0.09, "kinetic_energy": "63% on O and 36% on Si"}, {"frequency_cm-1": 256, "part_pm_per_V": 0.06, "kinetic_energy": "41% on Li, 39% on O and 19% on Si"}, {"frequency_cm-1": 579, "part_pm_per_V": 0.06, "kinetic_energy": "71% on O, 17% on Si and 11% on Li"}]}, "of_the_largest_n3r": {"light_polarised": "along [110]", "field": "along c", "refractive_index": 1.628, "r_pm_per_V": 0.14, "electrons_part_pm_per_V": 0.06, "ions_part_pm_per_V": 0.08, "vibrations_that_give_most": [{"frequency_cm-1": 885, "part_pm_per_V": -0.13, "kinetic_energy": "63% on O and 36% on Si"}, {"frequency_cm-1": 256, "part_pm_per_V": 0.09, "kinetic_energy": "41% on Li, 39% on O and 19% on Si"}]}, "r_pm_per_V": {"r63": -0.14, "r52": -0.13, "r41": -0.04}, "electrons_parts_pm_per_V": {"r63": -0.06, "r52": -0.06, "r41": -0.06}, "ions_parts_pm_per_V": {"r63": -0.08, "r52": -0.08, "r41": 0.02}, "refractive_indices_for_light_polarised": {"along a": 1.624, "along b": 1.632, "along c": 1.611}}, "measured": ["Measured on Li2BeSiO4 (liberite, Pc): refractive index 1.622 (at 589 nm, least principal value).", "Measured on Li2BeSiO4 (Pc): refractive index 1.633 (at 589 nm, greatest principal value).", "Measured on Li2BeSiO4 (liberite, Pc): refractive index 1.638 (at 589 nm, greatest principal value).", "Measured on Li2BeSiO4 (liberite, Pc): refractive index 1.633 (at 589 nm, middle principal value)."], "structure": {"cell": {"a": 6.842, "b": 6.903, "c": 6.091}, "sites": [["Li", "4a", 0.1819, 0, 0], ["Li", "4b", 0, 0.3035, 0.25], ["Be", "4a", 0.8193, 0, 0], ["Si", "4b", 0, 0.68, 0.25], ["O", "8c", 0.0307, 0.1861, 0.5332], ["O", "8c", 0.1868, 0.466, 0.7808]], "relaxed_in": "r²SCAN", "starting_structure": "a calculated one from the Materials Project"}, "ground_state": {"method": "r²SCAN", "program": "dft", "energy_above_hull_meV_per_atom": 7, "magnetic_order": "none"}, "notes_on_the_results": {"notes": ["The electrons' response keeps r²SCAN's own gap, which is about 6.6 eV on its k-mesh, though a mesh can miss the band edges. The cell is clamped, as above its acoustic resonances, so the part that a piezoelectric strain adds is left out.", "The ratio of n³r to the clamped permittivity along the field is largest for about the same light and field as n³r. That permittivity is 5.15.", "The remaining notes are on the crystal's structure and ground state.", "The crystal lies 7 meV per atom above another structure of this formula, one from the Materials Project in space group Pc."]}, "run_times": {"this_property": ["r²SCAN DFPT Raman tensors and χ⁽²⁾ with their ground state (16 atoms, 48 k-points, 100-point k-mesh for the density and further k-points of its own for the field's response): 14 s on 16 vCPUs (AMD EPYC).", "r²SCAN DFPT Γ-point phonons, permittivity and Born charges with their ground state (16 atoms, 72 k-points, further k-points of its own for the field's response): 30 s on 16 vCPUs (Intel Xeon).", "Together these used 12 vCPU-minutes."]}}